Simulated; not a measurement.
{"formula": "CoNi2AuN", "space_group": "P4/mmm", "property": "magnetic ground state among collinear orders", "method": {"name": "r²SCAN", "program": "dft", "known_error": "On metals of V to Ni other than oxides and halides in our tests, it told rightly whether a magnet has a net moment or is an antiferromagnet in 82 of 96, made strong magnets' net moments 14% too large on average, and gave moments to 13 of 22 that have no magnetic order. Its competing phases and elements may have used any of our builds. Put on one zero, their energies agreed within 0.13 meV per atom in nine of ten, but about one magnetic run in fifty ended in another state."}, "notes": ["The moments are spins alone, and a site's is that within a sphere whose radius is about 0.4 of its atom's shortest bond.", "The values with spin–orbit coupling rest on a further run, with no atom moved and the spins started along c. All the others leave it out.", "Moments that are too large can reverse the polarisation's sign, as they do in iron.", "In our tests r²SCAN made most magnetic metals' net moments too large, a few by over half. A weak moment can be several times too large, and even a large one may not be real."], "caution": "Some of these results are doubtful; see the notes after them.", "structure": {"cell": {"a": 3.853, "c": 3.751}, "sites": [["Co", "1a", 0, 0, 0], ["Ni", "2e", 0, 0.5, 0.5], ["Au", "1c", 0.5, 0.5, 0], ["N", "1b", 0, 0, 0.5]], "relaxed_in": "r²SCAN", "starting_structure": "a calculated one from the Alexandria database"}, "values": {"magnetic_order": "ferromagnetic", "kind_of_order_is_decided_in_this_method": true, "net_moment_μB_per_formula_unit": 2.35, "magnetisation_T": 0.49, "site_moments_μB": {"Co": 1.75, "Ni": 0.21, "N": 0.1}, "spin_polarisation_at_fermi_level_percent": -48, "with_spin_orbit": {"sizes_of_spin_moments_μB": {"Co": 1.76, "Ni": 0.23}, "net_spin_moment_μB_per_formula_unit": 2.41}, "without_it_on_the_same_k_points": {"sizes_of_spin_moments_μB": {"Co": 1.76, "Ni": 0.23}, "net_spin_moment_μB_per_formula_unit": 2.43}, "list_of_orders": [{"order": "parallel spins", "energy_meV_per_magnetic_atom": 0}, {"order": "spins opposed in none of the Co–Co pairs at 3.75 Å and 1/4 at 3.85 Å", "energy_meV_per_magnetic_atom": 23}, {"order": "spins opposed in none of the Co–Co pairs at 3.75 Å and half at 3.85 Å", "energy_meV_per_magnetic_atom": 60}, {"order": "spins opposed in all of the Co–Co pairs at 3.75 Å and none at 3.85 Å", "energy_meV_per_magnetic_atom": 62}]}, "ground_state": {"method": "r²SCAN", "program": "dft", "energy_above_hull_meV_per_atom": 10}, "notes_on_the_results": {"notes": ["By their coarse meshes of k-points, the list's energies can be several meV off.", "The polarisation is averaged over about 0.1 eV, and is negative since it favours the minority spin.", "The pairs that N bridges at over 140° are Co–N–Co at 3.75 Å (180°); and Ni–N–Ni at 3.85 Å (180°).", "This is the lowest state found from eight collinear starts. The list's distances and energies, per Co, are from rougher runs with fewer k-points, on the structure relaxed from parallel spins. With the two compared states relaxed and with the full k-points, the best other state of short period (spins opposed in none of the pairs at 3.75 Å and half at 3.85 Å) lies 57 meV per Co higher. An order that turns over less often, as with two layers up and two down, or unevenly, as with one spin in four, lies closer to parallel spins, at +23 meV per Co with the full k-points, but isn't counted as the best other state. The list leaves out further states, from +68 up."]}}